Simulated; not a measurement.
{"formula": "RbNaMgP2O7", "space_group": "Cmc2_1", "property": "second-order optical susceptibility", "method": {"name": "r²SCAN perturbation theory to third order, for the electrons at low frequency with the ions held", "program": "The DFT code, with our own scripts for the figures over directions", "known_error": "In our tests on 17 crystals with gaps over 1.5 eV in r²SCAN, a main entry was typically 15% from the one measured with infrared light and at worst 3 times it, in NaNO₂, and small entries were far rougher."}, "notes": ["The response has local fields but no excitons, and keeps r²SCAN's own gap, which is about 4.9 eV on its k-mesh, though a mesh can miss the band edges.", "d is half of χ⁽²⁾, in Voigt's notation with x, y and z along a, b and c. Symmetry, and Kleinman's at low frequency, gives the entries that aren't listed, and all change sign in the inverted crystal.", "A powder's d is Kurtz and Perry's root mean square over orientations, which ignores phase matching. The largest d is a size, without its sign.", "Miller's ratio is the powder's d over the cube of the mean linear susceptibility.", "The remaining notes are on the crystal's structure and ground state.", "A real form can lie above another if it is made at high pressure or temperature. DFT can also misrank two forms, as r²SCAN puts rutile above anatase, and hcp Co above bcc.", "The gap in r²SCAN is typically 20 to 30% too narrow, by our tests."], "caution": "Some of these results are doubtful; see the notes after them.", "values": {"powder_d_pm_per_V": 0.39, "largest_d_with_pump_and_harmonic_polarised_alike_pm_per_V": 0.57, "light_polarised_for_that_d": "at θ = 59° from z and φ = 0° from x", "d_pm_per_V": {"d31": 0.56, "d33": -0.45, "d32": -0.2}, "refractive_indices_for_light_polarised": {"along a": 1.485, "along b": 1.48, "along c": 1.467}, "miller_ratio_pm_per_V": 0.234}, "structure": {"cell": {"a": 5.263, "b": 14.444, "c": 9.746}, "sites": [["Rb", "4a", 0, 0.1011, 0], ["Na", "4a", 0, 0.3611, 0.1942], ["Mg", "4a", 0, 0.1874, 0.4302], ["P", "4a", 0, 0.285, 0.7369], ["P", "4a", 0, 0.4445, 0.9092], ["O", "4a", 0, 0.2725, 0.5835], ["O", "4a", 0, 0.3963, 0.7566], ["O", "4a", 0, 0.4538, 0.38], ["O", "8b", 0.2369, 0.409, 0.9828], ["O", "8b", 0.2404, 0.2489, 0.8049]], "relaxed_in": "r²SCAN", "starting_structure": "a calculated one from the Materials Cloud three-dimensional crystals database, as copied in the data set Massive Atomic Diversity"}, "ground_state": {"method": "r²SCAN", "program": "dft", "energy_above_hull_meV_per_atom": 6, "magnetic_order": "none"}, "notes_on_the_results": {"notes": ["A vibration at Γ is imaginary, at 68i cm⁻¹, so in r²SCAN the crystal would distort, unless zero-point motion or heat holds it. The values are for the structure as it stands.", "The remaining notes are on the crystal's structure and ground state.", "The crystal lies 6 meV per atom above another structure of this formula, a measured one (COD 4127085) in space group Pna2_1."]}, "run_times": {"this_property": ["r²SCAN DFPT Raman tensors and χ⁽²⁾ with their ground state (24 atoms, 18 k-points, 75-point k-mesh for the density and further k-points of its own for the field's response): 3.0 min on 16 vCPUs (Intel Xeon)."]}}